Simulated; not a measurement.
{"series": "Planar faults in B2 CoFe", "what_changes": "the fault or slip", "about": "These values are gathered from the members' own records, and the series may have further members that aren't given here. A pair of members is compared in the methods that have both. The methods disagree on it if two put it in opposite orders, each by more than any stated margin, and it's otherwise too close to tell if one is within that margin. Signs are counted likewise. A percentage is null where the mean size is within the margin. Agreement between methods doesn't show that they're right.", "quantities": [{"quantity": "the fault's energy, in mJ/m²", "methods_and_checks": ["This method missed its check against measurements. On 15 faults in eight ordered metals the median error was 41% (57 mJ/m²), 13 were too high, seven of them twofold or more, and only 52 of 75 pairs were in the right order."], "members": [{"member": "antiphase boundary on (1 1 0), with a shift of 1/2[1 -1 1]"}, {"member": "antiphase boundary on (1 1 2), with a shift of 1/2[1 1 -1]"}]}]}